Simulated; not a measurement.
{"formula": "Mg2GeSiN4", "space_group": "Pmn2_1", "property": "relaxed structure and formation energy", "method": {"name": "r²SCAN", "program": "dft", "known_error": "On compounds other than oxides and halides in our tests, it missed measured formation enthalpies by 0.06 eV per atom and volumes by 1.6% on average. Its competing phases and elements may have used any of our builds. Put on one zero, their energies agreed within 0.13 meV per atom in nine of ten, but about one magnetic run in fifty ended in another state."}, "notes": ["A learned potential took the relaxation's first steps, and DFT finished it. No distortion of lower symmetry was looked for, except any that an order of spins or orbitals brings, so the crystal may be unstable against one.", "The hull is built from a list of measured and predicted phases of these elements, in the same method. Most of those were relaxed by a learned potential and then loosely by DFT, which in a few left the potential's cell as it was.", "A label such as N1 counts that element's sites, in the structure's order.", "The formation energy is relative to hcp Mg, diamond Ge, diamond Si and N₂ molecules.", "Our list of phases has no other structure of this formula, so none was compared.", "The gap in r²SCAN is typically 20 to 30% too narrow, by our tests."], "values": {"formation_energy_eV_per_atom": -0.997, "energy_above_hull_meV_per_atom": 55, "cohesive_energy_eV_per_atom": 4.89, "band_gap_eV": 3.07, "gap_is_direct": true, "least_direct_gap_eV": 3.07, "density_g_per_cm3": 3.83, "volume_Å3_per_atom": 11.11, "magnetic_order": "none", "dimensions_of_bonding": 3, "is_polar": true, "nearest_neighbours_Å": {"Si–N": 1.74, "Ge–N": 1.84, "Mg–N": 2.03}, "neighbours": {"Mg": "4 N at 2.03 to 2.11 Å [MgN₄ tetrahedron, angles 98 to 119°]", "Ge": "4 N (1 at 1.84, 1 at 1.86 and 2 at 1.91 Å) [GeN₄ tetrahedron, angles 107 to 114°]", "Si": "4 N (2 at 1.74 and 2 at 1.78 Å) [SiN₄ tetrahedron]", "N1": "1 Si at 1.74 Å, 1 Ge at 1.86 Å and 2 Mg at 2.04 Å", "N2": "1 Si at 1.74 Å, 1 Ge at 1.84 Å and 2 Mg at 2.03 Å", "N3": "1 Si at 1.78 Å, 1 Ge at 1.91 Å and 2 Mg at 2.08 and 2.11 Å"}, "shortest_distances_of_other_pairs_Å": {"Mg–Mg": 3.06, "Ge–Si": 3.07, "Mg–Si": 3.09, "Mg–Ge": 3.1}, "lowest_mixture_of_other_formulas": [{"formula": "MgGeN2", "space_group": "Pna2_1", "share_of_atoms": 0.5, "formation_energy_eV_per_atom": -0.734, "structure_is_from": "the Materials Project"}, {"formula": "MgSiN2", "space_group": "Pna2_1", "share_of_atoms": 0.5, "formation_energy_eV_per_atom": -1.369, "structure_is_from": "the Materials Project"}], "energy_above_that_mixture_meV_per_atom": 55}, "structure": {"cell": {"a": 6.137, "b": 5.701, "c": 5.083}, "sites": [["Mg", "4b", 0.2497, 0.1688, 0], ["Ge", "2a", 0, 0.3494, 0.4904], ["Si", "2a", 0, 0.657, 0.99], ["N", "2a", 0, 0.377, 0.1261], ["N", "2a", 0, 0.6393, 0.6487], ["N", "4b", 0.2395, 0.8121, 0.0858]], "relaxed_in": "r²SCAN", "before_relaxation": {"source": "a calculated one from the Alexandria database", "space_group": "Pmn2_1", "cell": {"a": 6.188, "b": 5.752, "c": 5.133}, "sites": [["Mg", "4b", 0.2497, 0.1692, 0], ["Ge", "2a", 0, 0.3499, 0.491], ["Si", "2a", 0, 0.6571, 0.9908], ["N", "2a", 0, 0.3775, 0.1267], ["N", "2a", 0, 0.6395, 0.6503], ["N", "4b", 0.2389, 0.8127, 0.0866]]}}, "notes_on_the_results": {"notes": ["Through its 4 N, Mg shares corners with 4 Mg (Mg–N–Mg 97 to 99°), 4 Ge and 4 Si. Through its 4 N, Ge shares corners with 8 Mg and 4 Si. Through its 4 N, Si shares corners with 8 Mg and 4 Ge.", "No moments survive from a start with parallel spins.", "The band gap is direct, at Γ."]}, "run_times": {"relaxation_and_ground_state": ["The learned potential PET-MAD, first guess at the structure, which DFT may not use (16 atoms): 12 s on 4 vCPUs (AMD EPYC).", "r²SCAN single point, 2 runs (16 atoms): 15 s (54 k-points, spin-polarised) and 23 s (240 k-points) on 4 vCPUs (Intel Xeon 6975P-C).", "r²SCAN relaxation (16 atoms, 54 k-points, 5 steps): 19 s on 4 vCPUs (Intel Xeon).", "r²SCAN single point with band energies, 2 runs (16 atoms, 54 k-points): 8 s (bands at 4 k-points) and 19 s (bands at 93 k-points) on 4 vCPUs (Intel Xeon 6975P-C).", "Together these used 6.4 vCPU-minutes."]}}